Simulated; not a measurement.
{"material": "amorphous SiO₂/largely crystalline HfO₂ with an oxide layer of 50% P and 50% W", "family": "dipole layers between amorphous silica and largely crystalline hafnia", "design": {"dopant": "W", "codopant": "P", "share": 50}, "added_cations_1e14_per_cm2": {"P": 3.63, "W": 3.63}, "method": "Learned potentials made this structure. NEP89 quenched the two films, and PET-MAD relaxed them, and then, with every mass set to 25 u, melted the middle of the stack at 5000 K, held it at 3200 K for 4.5 ps, cooled it to 1400 K in 9 ps and then to 100 K, and relaxed it. r²SCAN at 500 eV (PAW, Γ point, dipole correction) then relaxed it for up to 12 steps, towards 0.12 eV/Å. Atoms tagged 0 stayed where the potentials put them, and those tagged 2 moved as one body. The undoped stacks' and crystalline oxides' values were calculated beforehand in the DFT code, with the same PAW files. A threshold shift is the vacuum step of a blank, which is the same stack with a layer of HfO₂, less this stack's. In trials with P alone, no chain of bonds joined the silica to the hafnia in 3 of 16 cells. The shift of such a cell is that of two separate faces with the oxide between them, and not of a bonded gate stack.", "check_against_measurements": "This method missed its check: for six elements, differences between mean shifts were 0.32 V off, where 0.25 was allowed and predicting no change gives 0.44. That supports a large change's direction, and not its size. The other quantities are unchecked. No measured shift was compared for P. No measured shift was compared for W.", "limits": "There is no silicon channel, gate metal or fixed charge, and the layer was put at the interface by hand. The potentials have no explicit long-range electrostatics. PET-MAD's energies favour large dipoles more than r²SCAN's do, so it probably exaggerates differences between layers. The slab's free faces can set its gap. The melt's height is fixed by an assumed volume for each oxide, which the added thickness mostly repeats.", "note": "This is one small glass. Its step scatters from glass to glass by 0.6 to 1.2 V, depending on the layer, so only the mean of many is a prediction. A state's shares are as the DFT code divides it among the atoms, and another division would give other shares.", "zero_of_the_shifts": "The blank only adds HfO₂ to HfO₂, which should shift nothing, yet its vacuum step lies 0.26 ± 0.05 V from that of the stack with no layer, for an unknown cause. So the zero of these shifts is unsure by about that much, and those from the blank were mostly more negative than the measured ones.", "threshold_shift_of_all_cells_V": {"mean": -0.335, "standard_error": 0.097, "cells": 124, "mean_from_the_stack_with_no_layer": -0.058}, "r2SCAN": {"vacuum_step_hafnia_less_silica_eV": 0.138, "slab_gap_eV": 3.296, "highest_filled_state_shares": {"O": 0.95, "Si": 0.0, "Hf": 0.04, "W": 0.01, "P": 0.0}, "lowest_empty_state_shares": {"O": 0.39, "Si": 0.0, "Hf": 0.1, "W": 0.5, "P": 0.0}, "threshold_shift_V": -1.022, "largest_force_left_eV_per_angstrom": 0.187, "dopants": {"P": {"effective_coordination_number": 3.94, "oxygen_bond_angstrom": 1.533, "share_of_its_oxygens_on_Si": 0.2, "share_of_its_oxygens_on_Hf": 0.6}, "W": {"effective_coordination_number": 4.26, "oxygen_bond_angstrom": 1.817, "share_of_its_oxygens_on_Si": 0.0, "share_of_its_oxygens_on_Hf": 0.84}}, "Si_O_Si_bridges": 46, "oxygens_on_one_Si": 4, "O_O_bonds": 0}, "structure_from_the_learned_potentials": {"cell_angstrom": [10.5, 10.5, 31.0], "elements": "O Si O O O O Si O O O Si O O Si O O Si Si Si O O Si O O O Si Si O Si O O O Si O O Si Si O O Si O Si O Si O O O O Si Si O O Si O O Si O O Si O O O O O O O Si O O O Si O O O Hf O O O O O Hf O O Hf O O Hf O O O Hf O O O Hf O O O Hf O Hf O O O O O O O O O O O Hf O O Hf Hf Hf O O Hf O O Hf Hf Hf Hf Hf Hf Hf O O O Hf Hf Hf O O O O O O Hf O O W O O O O W O O O W O O O O O P P O O P O O P O O W O O O", "tags": "010010001011001101110100101100110100100110001000000100100001011101101111112212221112112212212112212111222112122222112122222121222111111121111212111111111111111111111111111111", "positions_angstrom": [[7.891, 5.193, 6.621], [9.298, 2.057, 10.762], [6.822, 0.282, 8.351], [1.609, 0.13, 8.302], [1.839, 2.016, 10.509], [0.536, 1.276, 6.18], [8.693, 3.921, 7.286], [8.406, 7.182, 8.323], [0.488, 7.868, 16.83], [0.491, 7.145, 8.215], [8.8, 4.759, 10.366], [7.838, 1.853, 10.149], [2.058, 3.404, 5.672], [9.74, 7.282, 9.261], [9.594, 6.163, 10.432], [7.12, 8.904, 10.169], [4.563, 2.6, 8.56], [2.484, 7.427, 11.822], [3.678, 4.805, 13.11], [7.292, 4.825, 10.913], [5.439, 8.671, 8.055], [10.157, 8.629, 11.697], [3.94, 5.146, 5.533], [1.858, 6.798, 5.942], [2.587, 4.642, 9.857], [4.308, 0.776, 6.231], [5.962, 5.638, 11.342], [0.893, 7.663, 12.086], [6.03, 9.64, 9.205], [7.02, 7.79, 6.148], [6.033, 9.528, 12.478], [4.231, 10.451, 15.185], [7.302, 1.797, 8.617], [9.984, 8.652, 10.086], [4.41, 7.724, 5.787], [0.564, 7.515, 6.619], [7.095, 8.524, 11.751], [9.622, 7.086, 5.991], [4.414, 2.258, 5.483], [2.837, 3.278, 10.725], [0.294, 10.057, 12.211], [1.221, 1.483, 9.104], [6.127, 2.892, 8.658], [3.434, 6.524, 6.269], [5.206, 4.877, 12.569], [3.928, 3.719, 7.605], [5.436, 10.142, 5.874], [4.317, 1.161, 7.823], [8.194, 6.815, 6.742], [3.628, 3.622, 6.016], [8.135, 2.38, 7.333], [2.964, 6.222, 12.81], [0.884, 2.815, 6.601], [3.536, 6.479, 7.878], [10.184, 1.32, 9.624], [1.424, 10.497, 6.68], [8.848, 4.271, 8.846], [2.868, 0.084, 5.943], [5.616, 8.594, 6.438], [9.642, 3.599, 11.124], [0.703, 9.109, 6.361], [6.482, 7.045, 11.923], [2.92, 3.628, 12.296], [4.851, 10.123, 10.256], [10.112, 3.799, 6.512], [4.189, 2.657, 10.113], [3.445, 5.981, 9.432], [1.507, 2.741, 8.117], [4.95, 5.815, 10.075], [8.646, 8.528, 12.316], [4.532, 9.894, 11.868], [2.658, 7.133, 10.244], [2.947, 0.793, 21.745], [7.952, 8.135, 17.233], [10.124, 0.614, 23.988], [8.377, 9.998, 23.701], [10.315, 0.897, 21.782], [6.625, 9.676, 25.513], [8.375, 7.275, 23.509], [8.372, 2.025, 23.502], [4.664, 2.111, 21.344], [9.695, 5.495, 17.477], [8.536, 0.874, 20.029], [4.873, 8.529, 25.09], [10.101, 6.376, 21.845], [6.58, 8.472, 21.132], [1.373, 8.531, 25.094], [1.373, 4.752, 23.704], [1.532, 0.836, 16.237], [4.873, 9.999, 23.698], [8.373, 3.276, 25.088], [4.916, 5.736, 19.818], [8.374, 4.75, 23.701], [3.614, 4.413, 14.698], [8.189, 7.17, 21.309], [3.125, 1.984, 25.457], [3.128, 7.235, 25.466], [9.189, 8.719, 20.177], [6.624, 5.864, 23.992], [1.251, 4.727, 20.588], [2.57, 1.619, 18.11], [7.969, 10.437, 16.217], [4.871, 4.751, 23.702], [6.62, 7.236, 25.461], [6.623, 1.984, 25.455], [2.095, 10.387, 19.154], [6.342, 3.137, 20.517], [4.87, 7.276, 23.506], [6.787, 10.062, 18.366], [4.871, 2.025, 23.501], [10.12, 1.982, 25.46], [1.373, 10.0, 23.701], [3.123, 0.614, 23.986], [1.37, 7.278, 23.511], [8.384, 6.364, 19.532], [8.433, 2.376, 21.365], [8.375, 8.528, 25.092], [9.529, 7.556, 18.426], [3.122, 9.677, 25.514], [1.37, 2.027, 23.504], [4.872, 3.276, 25.087], [10.125, 9.675, 25.517], [10.121, 7.233, 25.47], [1.282, 2.693, 21.466], [10.123, 5.866, 23.995], [9.988, 0.617, 16.478], [1.372, 3.278, 25.09], [6.625, 0.613, 23.986], [3.122, 5.866, 23.994], [2.513, 0.298, 14.273], [1.366, 8.931, 20.925], [9.994, 3.446, 21.916], [3.587, 8.743, 22.101], [5.406, 4.134, 18.948], [4.877, 7.132, 21.281], [6.832, 10.258, 20.333], [6.623, 4.424, 25.515], [6.604, 6.059, 21.89], [9.51, 2.529, 16.945], [3.191, 3.344, 21.675], [3.512, 8.633, 12.096], [10.123, 4.423, 25.517], [0.084, 10.36, 20.041], [3.121, 4.424, 25.517], [4.103, 8.348, 19.713], [1.73, 7.458, 15.67], [0.869, 6.475, 14.583], [9.042, 3.546, 19.584], [4.667, 4.565, 16.999], [2.648, 5.91, 16.444], [8.892, 3.97, 17.911], [3.727, 0.54, 12.667], [5.803, 9.062, 16.409], [1.063, 1.549, 13.408], [1.252, 6.408, 21.017], [6.704, 1.017, 21.918], [1.86, 8.968, 14.523], [10.052, 9.971, 18.048], [3.418, 8.462, 16.555], [0.868, 6.99, 19.378], [7.198, 9.447, 17.055], [10.323, 0.723, 13.131], [1.085, 2.008, 19.503], [2.978, 6.298, 21.73], [3.35, 4.534, 16.262], [4.848, 0.275, 20.306], [4.133, 0.213, 17.59], [4.327, 9.673, 16.51], [4.005, 2.656, 19.124], [7.135, 4.097, 17.714], [3.162, 9.613, 20.624], [9.242, 1.422, 12.281], [9.744, 0.217, 14.428], [2.511, 3.353, 16.731]]}, "structure_after_r2SCAN": {"cell_angstrom": [10.5, 10.5, 31.0], "elements": "O Si O O O O Si O O O Si O O Si O O Si Si Si O O Si O O O Si Si O Si O O O Si O O Si Si O O Si O Si O Si O O O O Si Si O O Si O O Si O O Si O O O O O O O Si O O O Si O O O Hf O O O O O Hf O O Hf O O Hf O O O Hf O O O Hf O O O Hf O Hf O O O O O O O O O O O Hf O O Hf Hf Hf O O Hf O O Hf Hf Hf Hf Hf Hf Hf O O O Hf Hf Hf O O O O O O Hf O O W O O O O W O O O W O O O O O P P O O P O O P O O W O O O", "tags": "010010001011001101110100101100110100100110001000000100100001011101101111112212221112112212212112212111222112122222112122222121222111111121111212111111111111111111111111111111", "positions_angstrom": [[7.891, 5.193, 6.621], [9.298, 2.042, 10.782], [6.822, 0.282, 8.351], [1.609, 0.13, 8.302], [1.852, 2.049, 10.491], [0.536, 1.276, 6.18], [8.693, 3.921, 7.286], [8.406, 7.182, 8.323], [1.08, 8.353, 16.841], [0.491, 7.145, 8.215], [8.827, 4.756, 10.364], [7.842, 1.851, 10.149], [2.058, 3.404, 5.672], [9.74, 7.282, 9.261], [9.632, 6.153, 10.42], [7.123, 8.901, 10.157], [4.563, 2.6, 8.56], [2.513, 7.506, 11.764], [3.747, 4.873, 13.057], [7.32, 4.859, 10.878], [5.439, 8.671, 8.055], [10.172, 8.649, 11.695], [3.94, 5.146, 5.533], [1.858, 6.798, 5.942], [2.617, 4.681, 9.897], [4.308, 0.776, 6.231], [5.995, 5.668, 11.307], [0.916, 7.679, 12.054], [6.03, 9.64, 9.205], [7.02, 7.79, 6.148], [6.041, 9.564, 12.443], [4.625, 10.968, 14.967], [7.302, 1.797, 8.617], [9.976, 8.658, 10.081], [4.41, 7.724, 5.787], [0.564, 7.515, 6.619], [7.103, 8.546, 11.747], [9.622, 7.086, 5.991], [4.414, 2.258, 5.483], [2.857, 3.296, 10.745], [0.322, 10.058, 12.214], [1.221, 1.483, 9.104], [6.127, 2.892, 8.658], [3.434, 6.524, 6.269], [5.267, 4.859, 12.503], [3.928, 3.719, 7.605], [5.436, 10.142, 5.874], [4.317, 1.161, 7.823], [8.194, 6.815, 6.742], [3.628, 3.622, 6.016], [8.135, 2.38, 7.333], [3.068, 6.262, 12.638], [0.884, 2.815, 6.601], [3.536, 6.479, 7.878], [10.19, 1.32, 9.632], [1.424, 10.497, 6.68], [8.848, 4.271, 8.846], [2.868, 0.084, 5.943], [5.616, 8.594, 6.438], [9.643, 3.588, 11.128], [0.703, 9.109, 6.361], [6.492, 7.068, 11.921], [2.967, 3.644, 12.324], [4.854, 10.149, 10.206], [10.112, 3.799, 6.512], [4.198, 2.68, 10.11], [3.463, 6.02, 9.439], [1.507, 2.741, 8.117], [4.984, 5.863, 10.042], [8.656, 8.545, 12.304], [4.555, 9.966, 11.82], [2.686, 7.221, 10.182], [3.474, 1.301, 21.596], [8.577, 8.706, 16.914], [10.702, 1.071, 23.872], [8.954, 10.455, 23.585], [10.779, 1.353, 21.671], [7.202, 10.133, 25.396], [8.953, 7.732, 23.392], [8.949, 2.482, 23.385], [5.25, 2.596, 21.239], [10.232, 6.027, 17.398], [9.076, 1.331, 19.837], [5.451, 8.986, 24.974], [10.668, 6.828, 21.718], [7.153, 8.961, 21.1], [1.95, 8.988, 24.977], [1.95, 5.209, 23.587], [1.938, 1.416, 16.081], [5.451, 10.456, 23.582], [8.95, 3.733, 24.971], [5.455, 6.231, 19.649], [8.952, 5.207, 23.585], [3.733, 4.614, 14.659], [8.743, 7.64, 21.205], [3.702, 2.44, 25.341], [3.706, 7.692, 25.35], [9.732, 9.188, 20.047], [7.201, 6.32, 23.876], [1.836, 5.193, 20.446], [3.064, 2.12, 18.046], [8.352, 11.176, 16.401], [5.449, 5.208, 23.586], [7.198, 7.692, 25.344], [7.2, 2.441, 25.339], [2.676, 10.844, 19.004], [6.779, 3.625, 20.32], [5.447, 7.733, 23.39], [7.175, 10.161, 18.358], [5.449, 2.482, 23.385], [10.697, 2.439, 25.344], [1.95, 10.457, 23.584], [3.7, 1.071, 23.87], [1.948, 7.735, 23.395], [8.847, 6.865, 19.386], [9.124, 2.779, 21.278], [8.952, 8.985, 24.976], [10.019, 8.036, 18.309], [3.7, 10.134, 25.397], [1.947, 2.484, 23.387], [5.45, 3.733, 24.971], [10.703, 10.132, 25.4], [10.698, 7.69, 25.353], [1.931, 3.175, 21.384], [10.7, 6.323, 23.879], [10.393, 1.169, 16.436], [1.949, 3.735, 24.973], [7.203, 1.07, 23.869], [3.7, 6.323, 23.878], [2.794, 0.8, 14.237], [1.922, 9.441, 20.815], [10.634, 3.896, 21.84], [4.162, 9.241, 21.98], [5.883, 4.602, 18.8], [5.443, 7.606, 21.151], [7.392, 10.724, 20.244], [7.2, 4.881, 25.399], [7.168, 6.526, 21.758], [9.998, 3.093, 16.926], [3.798, 3.861, 21.607], [3.51, 8.732, 12.057], [10.7, 4.88, 25.401], [0.648, 10.838, 19.925], [3.699, 4.881, 25.401], [4.655, 8.824, 19.584], [2.292, 7.967, 15.663], [1.429, 6.944, 14.614], [9.53, 4.086, 19.559], [5.119, 4.796, 16.778], [3.285, 6.418, 16.361], [9.387, 4.531, 17.887], [3.838, 0.723, 12.491], [6.355, 9.678, 16.132], [1.164, 1.667, 13.188], [1.814, 6.873, 20.886], [7.298, 1.53, 21.793], [2.244, 9.471, 14.507], [10.618, 10.506, 17.932], [4.0, 8.983, 16.394], [1.384, 7.482, 19.274], [7.684, 9.943, 16.964], [10.453, 0.773, 13.104], [1.589, 2.43, 19.452], [3.547, 6.79, 21.598], [3.721, 4.932, 16.225], [5.418, 0.753, 20.203], [4.679, 0.775, 17.378], [4.859, 10.238, 16.298], [4.462, 3.122, 19.036], [7.638, 4.654, 17.627], [3.728, 10.093, 20.496], [9.277, 1.391, 12.292], [10.017, 0.387, 14.493], [2.771, 3.934, 16.862]]}, "run_times": ["melt and quench of 2 cells with the learned potential PET-MAD, 64 runs (174 atoms): 2,220 to 6,675 s each on 4 vCPUs (AMD EPYC, Intel Xeon).", "r²SCAN relaxation, 128 runs (174 atoms): 137 to 687 s each on 16 vCPUs (AMD EPYC, Intel Xeon).", "HSE06 single point, 4 runs (174 atoms): 412 to 804 s each on 16 vCPUs (AMD EPYC, Intel Xeon)."]}